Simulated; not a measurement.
{"step": "SiF2I2* → SiF2I* + I*", "face": "NiSi₂(111)", "about": "Part of a network of reactions for the thermal atomic layer deposition of NiSi2 on itself. The slab was cut from the crystal at rev-vdW-DF2's lattice (a = 5.437 Å), and is 10.9 Å thick, with its lowest 50% of atoms held and Si outermost. In rev-vdW-DF2 it had the lowest surface energy of 18 endings of 9 low-index faces that aren't polar, each in its smallest cell, at chemical potentials midway between those of the film's equilibria with its two neighbouring solids. In rev-vdW-DF2's tests of this slab with Cl, CO and an adatom, a finer k-mesh than the energies' moved an energy of adsorption by up to 0.02 eV (2.5%), a wider cell (where the site was the same) by 0.009 eV (1.1%), and more held layers by 0.01 eV (1.2%), where the percentages are of those energies' mean size.", "method": "Plane-wave PAW DFT in our DFT code. rev-vdW-DF2 made the structures and vibrations, from starts that learned potentials proposed, and r²SCAN+rVV10, optB88-vdW and RPBE are single points on those structures. optB88-vdW is close kin to rev-vdW-DF2, so their agreement shows little, and RPBE has no dispersion, so it binds large fragments too weakly. A star marks what is adsorbed. Each fragment is alone in its cell on a clean face, where a film that grows is crowded and rough. Energies are electronic, with no zero-point energy unless they say so. The slab is Ni36Si72, with its lowest 54 atoms held, in a cell of 1.15 nm² by 30 Å, with a dipole correction. Its k-mesh is 2×2 shifted for structures and 3×3 shifted for energies, which are extrapolated from a Gaussian smearing of 0.2 eV. Each energy had a search for lower electronic states. rev-vdW-DF2's also tested for a magnet, and the other methods have spin only where it found one. Wavenumbers are with the slab held still, so by the reduced mass the stretch of a bond to one of its atoms is too low, by up to about half where that atom is much the lighter. Reactants and products are each at their lowest found, and apart, from runs that aren't among those timed here. For a metal complex that any cycle doses, a whole silane, H2, O2, O3 and N2O, that is only among the forms in which it lands from the gas. Free molecules and solids were relaxed in rev-vdW-DF2 too, in cells and meshes of their own, and each method has one cutoff for them and the slab. Atoms count as bonded within 1.22 times the sum of their covalent radii plus 0.1 Å, and hollows of different stacking aren't told apart.", "search": "The learned potential PET-MAD began 18 scans and 40 guesses with the bonds half made, and refined the lowest, which it also tried at 24 other places. Another learned potential climbed from 32 copies of the lowest tops. DFT tried 4 of the lowest paths, and a lower one may exist. Moves between sites and conformers are taken to be faster than the step. One calculator jumped between all these structures, which is the likely cause of any warning on its trajectory's energy.", "known_errors": ["Against 15 barriers of small molecules on Ru, Rh, Ir and NiAl, derived from measurements (three are those of functionals that match molecular beams, one of them RPBE), the mean absolute error was 0.41 eV (46% of the mean size) in rev-vdW-DF2, 0.50 (55%) in r²SCAN+rVV10, 0.35 (39%) in optB88-vdW and 0.16 (18%) in RPBE. On average rev-vdW-DF2 put the 7 from the gas 0.56 eV (77%) too low, the 5 splittings on the surface 0.29 eV (31%) too low and the 3 recombinations 0.28 eV (22%) too high. In rev-vdW-DF2, 29 differences between them of over 0.2 eV (0.87 on average) were 58% off, and 86% had the right sign. So rev-vdW-DF2 missed our pass mark (0.2 eV and 25%, with differences under 50% off and 85% right in sign). RPBE met it. Trends between faces are barely tested. No measured case had a halogen, a precursor or a large ligand, or was on Mo or a silicide.", "A random 162 steps were searched again on PET-MAD alone, about three times as hard and from another seed. In rev-vdW-DF2 its top was over 0.1 eV lower (about 14% of a typical barrier) in 24, and that much higher in 11. Only 10 of the lower ones were converged saddles that lead to the products, and those were at most 0.5 eV lower.", "As a test of the program alone, VASP made r²SCAN+rVV10 single points on the same structures for 1099 steps of smaller fragments without spin. Its barriers differed from our DFT code's by a mean 0.004 eV (0.6% of their mean size), and by at most 0.03."], "outcome": "The top is a saddle that was converged on DFT's forces, with a negative curvature along its mode. DFT relaxations from its two sides gave the structures before and after it. Those could stop at 0.05 eV/Å, so either may be a shelf and no true minimum.", "top_above_the_reactants_eV": {"rev-vdW-DF2": 0.26, "r²SCAN+rVV10": 0.33, "optB88-vdW": 0.26, "RPBE": 0.48, "range": "0.22 eV, 66% of their mean size (0.07 eV without RPBE)"}, "top_above_the_free_molecule_eV": {"rev-vdW-DF2": -0.23, "r²SCAN+rVV10": -0.18, "optB88-vdW": -0.35, "RPBE": 0.72, "range": "1.07 eV, 289% of their mean size (0.17 eV without RPBE)", "signs": "differ, but only by RPBE's"}, "reaction_energy_eV": {"rev-vdW-DF2": -1.09, "r²SCAN+rVV10": -1.22, "optB88-vdW": -1.09, "RPBE": -0.96, "range": "0.26 eV, 24% of their mean size (0.13 eV without RPBE)", "signs": "agree"}, "rates": {"about": "By transition-state theory, at kT/h over the highest in free energy of the top and the two sides, with no tunnelling, diffusion or count of equivalent paths. Where two fragments meet, a constant is per site, and is to be multiplied by both coverages. The adsorbate's atoms vibrate harmonically on a rigid slab, with imaginary modes and those under 50 cm⁻¹ raised to that, which understates the entropy of what is loosely bound.", "°C": [200, 300, 400], "forward": {"rev-vdW-DF2_zero_point_change_to_the_top_eV": -0.02, "rev-vdW-DF2_prefactor_over_the_top_at_300_°C_per_s": "2.8e+12", "log10_rate_constant_per_s": {"rev-vdW-DF2": [9.9, 10.4, 10.7], "r²SCAN+rVV10": [9.2, 9.8, 10.2], "optB88-vdW": [9.8, 10.3, 10.6], "RPBE": [7.5, 8.4, 9.0], "range": [2.4, 2.0, 1.7], "range_without_RPBE": [0.7, 0.6, 0.5]}}, "backward": {"rev-vdW-DF2_zero_point_change_to_the_top_eV": -0.01, "rev-vdW-DF2_prefactor_over_the_top_at_300_°C_per_s": "3.0e+12", "log10_rate_constant_per_s": {"rev-vdW-DF2": [-1.8, 0.7, 2.5], "r²SCAN+rVV10": [-3.9, -1.0, 1.0], "optB88-vdW": [-1.9, 0.6, 2.4], "RPBE": [-2.8, -0.1, 1.8], "range": [2.1, 1.7, 1.5], "range_without_RPBE": [2.1, 1.7, 1.5]}}, "from_the_gas": {"about": "Of an ideal gas that is trapped at every collision, and then either leaves or takes this step, on 15 sites a nm².", "collisions_per_site_and_s_at_10_Pa": [4500.0, 4100.0, 3800.0], "log10_chance_per_collision": {"rev-vdW-DF2": [-2.6, -2.9, -3.0], "r²SCAN+rVV10": [-3.1, -3.3, -3.3], "optB88-vdW": [-1.4, -1.8, -2.1], "RPBE": [-12.8, -11.2, -10.1], "range": [11.4, 9.4, 8.0], "range_without_RPBE": [1.7, 1.5, 1.2]}}}, "in_rev-vdW-DF2": {"apart": {"SiF2I2*": "no bond to the slab", "SiF2I*": "Si to 1 Si", "I*": "I to 1 Si"}, "along_the_path": {"before": {"eV_against_the_top_on_the_structures_mesh": -0.27, "parting_Si2–I4_Å": 2.43, "bonded": "no bond to the slab"}, "top": {"eV_against_the_top_on_the_structures_mesh": 0.0, "parting_Si2–I4_Å": 2.49, "bonded": "no bond to the slab"}, "after": {"eV_against_the_top_on_the_structures_mesh": -1.28, "parting_Si2–I4_Å": 4.28, "bonded": "Si to 1 Si; I to 1 Si"}}, "at_the_top": {"bonds_to_the_slab_Å": "none, and the nearest contact is 2.94 Å", "own_bonds_Å": {"F1–Si2": 1.61, "Si2–F3": 1.61, "Si2–I4": 2.49, "Si2–I5": 2.49}, "bader_charge_e": -0.16, "bader_charges_e": {"F1": -0.85, "Si2": 2.36, "F3": -0.87, "I4": -0.4, "I5": -0.4}, "work_function_eV": {"clean": 4.74, "with_it": 5.24}, "largest_move_of_a_slab_atom_Å": 0.13, "wavenumbers_cm-1": "93i 19 21 25 48 52 64 122 145 196 207 362 397 793 831", "structure_Å": "F1 0.00 0.00 4.64; Si2 0.00 -0.30 3.06; F3 0.00 1.22 2.52; I4 2.13 -1.59 2.98; I5 -2.12 -1.60 2.99"}}, "notes": ["SiF2I2* is taken as it lands from the gas, with no full bond from its Si to the slab. A form with one may be much lower, and may be the one in which it lands on another face.", "In RPBE the reactant lies above the free molecule at this structure, so that method's rates here mean little."], "run_times": ["a search for a fragment's poses with the learned potential PET-MAD (113 atoms): 1,223 s on 16 vCPUs (Intel Xeon).", "a search for a step's saddles with the learned potential PET-MAD (113 atoms): 5,684 s on 16 vCPUs (Intel Xeon).", "rev-vdW-DF2 search for a saddle and its ends in our DFT code, with the learned potential PET-MAD choosing the steps, 2 runs (113 atoms): 594 to 3,669 s each on 16 vCPUs (AMD EPYC).", "rev-vdW-DF2 relaxation of a slab in our DFT code (108 atoms): 33 s on 16 vCPUs (AMD EPYC).", "rev-vdW-DF2 single point on a slab in our DFT code, with a search for lower electronic states, 3 runs (108 to 113 atoms): 26 to 787 s each on 16 vCPUs (AMD EPYC, Intel Xeon).", "r²SCAN+rVV10 single point on a slab in our DFT code, with a search for lower electronic states, 2 runs (108 to 113 atoms): 154 to 290 s each on 16 vCPUs (AMD EPYC).", "optB88-vdW single point on a slab in our DFT code, with a search for lower electronic states, 2 runs (108 to 113 atoms): 47 to 98 s each on 16 vCPUs (AMD EPYC, Intel Xeon).", "RPBE single point on a slab in our DFT code, with a search for lower electronic states, 2 runs (108 to 113 atoms): 34 to 64 s each on 16 vCPUs (AMD EPYC).", "searches for saddles and their ends with a learned potential, and not DFT (113 atoms): 17 s on one shared H100.", "rev-vdW-DF2 force constants of an adsorbate by finite differences in our DFT code (113 atoms): 2,598 s on 16 vCPUs (Intel Xeon)."]}